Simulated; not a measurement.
{"material": "amorphous Si₀.₉B₀.₁O₁.₉₅ on 3C-SiC", "family": "amorphous insulators on silicon, germanium and other cubic channels", "design": {"channel": "3C-SiC", "host": "Si", "guest": "B", "share": 0.1, "nitrogen": 0}, "what": "one periodic stack of amorphous Si₀.₉B₀.₁O₁.₉₅ and 3C-SiC(001), with two interfaces", "formula": "B4C60O88Si101", "method": "A stack is periodic, with two abrupt interfaces on 3C-SiC(001), and has no native oxide, interlayer, hydrogen or fixed charge. Both of the channel's faces end in Si. The insulator has just enough extra anions to take the electrons of the faces' cut bonds. The insulator was melted and quenched between the faces by the learned potential PET-MAD, with every mass set to 25 u, under restraints that keep the channel whole, its back bonds free of anions, the anions apart and the film unpolarised. Then r²SCAN relaxed it for up to about eight steps at one k-point, with the channel's inner planes held, and lined up the two sides by the potentials at their atoms. The insulator's edges are medians over 6 cells of the glass alone, which PET-MAD quenched and r²SCAN relaxed. They are from PBE0 with 1/ε∞ of exact exchange, in one snapshot of PET-MAD's zero-point and 300 K vibrations. The channel's edges are HSE06's at r²SCAN's lattice, with the valence edge raised as spin–orbit coupling raises r²SCAN's. The code is our DFT code, but for the channel's lattice and spin–orbit shift and the glass's ε∞, which are VASP's.", "check_against_measurements": {"summary": "This method failed its check, against internal photoemission from one group on 12 channels and photoemission from seven groups on silicon. Between channels, a change in the insulator's conduction edge over the channel's valence edge was 0.68 eV off (root mean square), where 0.5 was allowed and predicting no change gives 0.70. A change of insulator was 0.69 eV off for electrons, against 0.64, and 0.87 for holes, against 0.92. Without silica, both were about twice as far off as predicting no change. Against internal photoemission, the conduction edges of insulators other than silica lay 0.5 eV too low on silicon, on average, and 0.5 eV too high on germanium. Barriers for holes were 0.7 eV too high on average, and Al₂O₃'s and HfO₂'s on silicon 0.9 to 2.3 eV too high. Nine of the alloy channels weren't compared, SiGe among them. The channel's gap, which the barrier for electrons subtracts, is unchecked, as are the density, the permittivity and the bonds.", "properties": {}}, "caveats": ["The potential feels no long-range field, and it sets where the ions near the interface end up, and so the interface's dipole. Melting eight pairs again in r²SCAN moved their mean barriers by up to 0.7 eV, and the standard errors leave that out.", "A stack has a gap if r²SCAN gives it over 0.3 eV at its one k-point. The others are averaged in, and the mean is unsound if they are the majority.", "By our own rule, a cell is partly crystallised if its cations' strongest Bragg peak is over half a perfect crystal's. Glassy ones have 0.15 to 0.4 of it, and some lie between.", "The hybrid's gaps of these glasses can miss those of real films by about 2 eV either way. Silica's is 9.9 eV against a measured 8.9 (Afanas'ev and Stesmans, 2000)."], "against_photoemission": "This very pair wasn't compared. In the check's SiO₂ on 3C-SiC, the insulator's conduction edge over the channel's valence edge is within 0.1 eV of one group's measured value, and the barrier for holes is 1.09 eV above what follows from that group's gap of the insulator. This design may miss by another amount.", "this_stack": {"electron_barrier_ev": 3.893, "hole_barrier_ev": 3.906, "r2scan_gap_at_one_k_point_ev": 2.712}, "mean_of_all_stacks": {"electron_barrier_ev": 3.853, "hole_barrier_ev": 3.946, "percent_with_a_gap": 100.0}, "partly_crystallised": false, "strongest_bragg_peak_of_the_cations": 0.2, "mean_atom_of_the_channel_faces": {"bonds_to_insulator_anions": 2.0, "bonds_to_insulator_cations": 0.0, "bonds_along_the_face": 0.0, "share_with_under_four_bonds": 0.0}, "largest_force_left_ev_angstrom": 0.06, "quench_ps": 13.8, "structure_from_learned_potential": {"lattice_angstrom": [[8.708, 4.354, 0.0], [-4.354, 8.708, 0.0], [0.0, 0.0, 34.36]], "sites_fractional": [["Si", 0.9598, 0.9996, 0.3841], ["Si", 0.3268, 0.1047, 0.3813], ["Si", 0.1937, 0.3971, 0.3788], ["Si", 0.4805, 0.4931, 0.3768], ["Si", 0.4065, 0.8019, 0.3764], ["Si", 0.68, 0.8934, 0.3745], ["Si", 0.6093, 0.2032, 0.3773], ["Si", 0.8991, 0.3003, 0.3792], ["Si", 0.7595, 0.5973, 0.3831], ["Si", 0.129, 0.6984, 0.3837], ["C", 0.2506, 0.2454, 0.3496], ["C", 0.3529, 0.9541, 0.3478], ["C", 0.4453, 0.648, 0.3463], ["C", 0.5471, 0.3486, 0.3467], ["C", 0.647, 0.051, 0.3459], ["C", 0.7394, 0.7422, 0.3471], ["C", 0.8451, 0.4561, 0.3513], ["C", 0.9465, 0.1476, 0.3489], ["C", 0.0471, 0.8495, 0.3549], ["C", 0.1496, 0.5511, 0.3484], ["Si", 0.0995, 0.1963, 0.3176], ["Si", 0.1973, 0.9023, 0.3185], ["Si", 0.2965, 0.5993, 0.3156], ["Si", 0.3979, 0.2979, 0.3161], ["Si", 0.4986, 0.0014, 0.3151], ["Si", 0.5951, 0.6964, 0.315], ["Si", 0.6989, 0.4016, 0.3167], ["Si", 0.7993, 0.0994, 0.3158], ["Si", 0.8979, 0.7961, 0.3186], ["Si", 0.9966, 0.5033, 0.3179], ["C", 0.15, 0.05, 0.2851], ["C", 0.45, 0.15, 0.2851], ["C", 0.35, 0.45, 0.2851], ["C", 0.65, 0.55, 0.2851], ["C", 0.55, 0.85, 0.2851], ["C", 0.85, 0.95, 0.2851], ["C", 0.75, 0.25, 0.2851], ["C", 0.05, 0.35, 0.2851], ["C", 0.95, 0.65, 0.2851], ["C", 0.25, 0.75, 0.2851], ["Si", 0.0, 0.0, 0.2534], ["Si", 0.3, 0.1, 0.2534], ["Si", 0.2, 0.4, 0.2534], ["Si", 0.5, 0.5, 0.2534], ["Si", 0.4, 0.8, 0.2534], ["Si", 0.7, 0.9, 0.2534], ["Si", 0.6, 0.2, 0.2534], ["Si", 0.9, 0.3, 0.2534], ["Si", 0.8, 0.6, 0.2534], ["Si", 0.1, 0.7, 0.2534], ["C", 0.25, 0.25, 0.2218], ["C", 0.35, 0.95, 0.2218], ["C", 0.45, 0.65, 0.2218], ["C", 0.55, 0.35, 0.2218], ["C", 0.65, 0.05, 0.2218], ["C", 0.75, 0.75, 0.2218], ["C", 0.85, 0.45, 0.2218], ["C", 0.95, 0.15, 0.2218], ["C", 0.05, 0.85, 0.2218], ["C", 0.15, 0.55, 0.2218], ["Si", 0.1, 0.2, 0.1901], ["Si", 0.2, 0.9, 0.1901], ["Si", 0.3, 0.6, 0.1901], ["Si", 0.4, 0.3, 0.1901], ["Si", 0.5, 1.0, 0.1901], ["Si", 0.6, 0.7, 0.1901], ["Si", 0.7, 0.4, 0.1901], ["Si", 0.8, 0.1, 0.1901], ["Si", 0.9, 0.8, 0.1901], ["Si", 1.0, 0.5, 0.1901], ["C", 0.15, 0.05, 0.1584], ["C", 0.45, 0.15, 0.1584], ["C", 0.35, 0.45, 0.1584], ["C", 0.65, 0.55, 0.1584], ["C", 0.55, 0.85, 0.1584], ["C", 0.85, 0.95, 0.1584], ["C", 0.75, 0.25, 0.1584], ["C", 0.05, 0.35, 0.1584], ["C", 0.95, 0.65, 0.1584], ["C", 0.25, 0.75, 0.1584], ["Si", 0.0, 0.0, 0.1267], ["Si", 0.3, 0.1, 0.1267], ["Si", 0.2, 0.4, 0.1267], ["Si", 0.5, 0.5, 0.1267], ["Si", 0.4, 0.8, 0.1267], ["Si", 0.7, 0.9, 0.1267], ["Si", 0.6, 0.2, 0.1267], ["Si", 0.9, 0.3, 0.1267], ["Si", 0.8, 0.6, 0.1267], ["Si", 0.1, 0.7, 0.1267], ["C", 0.25, 0.25, 0.095], ["C", 0.35, 0.95, 0.095], ["C", 0.45, 0.65, 0.095], ["C", 0.55, 0.35, 0.095], ["C", 0.65, 0.05, 0.095], ["C", 0.75, 0.75, 0.095], ["C", 0.85, 0.45, 0.095], ["C", 0.95, 0.15, 0.095], ["C", 0.05, 0.85, 0.095], ["C", 0.15, 0.55, 0.095], ["Si", 0.0966, 0.1983, 0.0622], ["Si", 0.1971, 0.9014, 0.0631], ["Si", 0.3006, 0.6006, 0.0639], ["Si", 0.4028, 0.3032, 0.0623], ["Si", 0.5006, 0.0025, 0.064], ["Si", 0.5969, 0.6997, 0.0636], ["Si", 0.6932, 0.4026, 0.063], ["Si", 0.8046, 0.0995, 0.0626], ["Si", 0.9029, 0.8013, 0.0634], ["Si", 0.9999, 0.5013, 0.0648], ["C", 0.1457, 0.0485, 0.0285], ["C", 0.4548, 0.1531, 0.0302], ["C", 0.3495, 0.454, 0.0305], ["C", 0.6389, 0.5513, 0.029], ["C", 0.55, 0.8521, 0.0335], ["C", 0.8597, 0.9486, 0.0291], ["C", 0.7473, 0.253, 0.0331], ["C", 0.0477, 0.3541, 0.0325], ["C", 0.9493, 0.6486, 0.0332], ["C", 0.2498, 0.7503, 0.0329], ["Si", 0.0127, 0.972, 0.9908], ["Si", 0.3002, 0.1049, 0.0008], ["Si", 0.1988, 0.3971, 0.0012], ["Si", 0.4759, 0.5292, 0.9941], ["Si", 0.3958, 0.8171, 0.0028], ["Si", 0.7041, 0.8888, 0.0031], ["Si", 0.6167, 0.1747, 0.9998], ["Si", 0.8865, 0.3342, 0.0041], ["Si", 0.7952, 0.61, 0.0024], ["Si", 0.1043, 0.6846, 0.0025], ["O", 0.8288, 0.4453, 0.7216], ["O", 0.8182, 0.6637, 0.4226], ["Si", 0.5336, 0.6953, 0.7703], ["O", 0.4357, 0.1655, 0.655], ["O", 0.4723, 0.1565, 0.4018], ["O", 0.4477, 0.5186, 0.6145], ["Si", 0.3024, 0.4994, 0.6374], ["O", 0.0947, 0.7248, 0.8156], ["O", 0.8602, 0.1186, 0.4972], ["O", 0.6631, 0.9585, 0.6098], ["Si", 0.3523, 0.2136, 0.6167], ["O", 0.684, 0.3697, 0.6051], ["O", 0.489, 0.938, 0.6715], ["O", 0.2985, 0.6916, 0.8602], ["Si", 0.8374, 0.308, 0.5982], ["Si", 0.1384, 0.3317, 0.7946], ["B", 0.4339, 0.0624, 0.6816], ["Si", 0.5391, 0.4182, 0.5864], ["O", 0.3441, 0.9429, 0.4787], ["O", 0.2346, 0.0556, 0.4176], ["O", 0.9392, 0.1975, 0.6993], ["O", 0.6595, 0.0259, 0.9797], ["O", 0.6193, 0.2609, 0.9599], ["O", 0.2471, 0.2506, 0.9788], ["O", 0.413, 0.6083, 0.7495], ["O", 0.8918, 0.7221, 0.7179], ["Si", 0.1341, 0.694, 0.8606], ["O", 0.0048, 0.0287, 0.9443], ["Si", 0.9371, 0.0049, 0.4707], ["O", 0.1642, 0.4453, 0.4752], ["O", 0.7163, 0.0689, 0.6773], ["O", 0.0478, 0.3458, 0.4008], ["O", 0.7496, 0.75, 0.9783], ["O", 0.2347, 0.8733, 0.5458], ["Si", 0.0188, 0.5288, 0.6383], ["O", 0.8137, 0.9335, 0.3983], ["O", 0.9101, 0.2214, 0.9725], ["O", 0.0288, 0.291, 0.5108], ["O", 0.9401, 0.4347, 0.6067], ["O", 0.2701, 0.0826, 0.5979], ["O", 0.432, 0.7125, 0.5136], ["Si", 0.095, 0.5944, 0.469], ["O", 0.4166, 0.0623, 0.8384], ["Si", 0.9662, 0.353, 0.7137], ["Si", 0.2284, 0.0532, 0.4654], ["Si", 0.1246, 0.3876, 0.8792], ["O", 0.5155, 0.841, 0.8748], ["O", 0.5232, 0.6728, 0.8164], ["O", 0.6426, 0.7572, 0.5587], ["O", 0.0397, 0.4401, 0.6786], ["Si", 0.8201, 0.6992, 0.4688], ["O", 0.9294, 0.574, 0.78], ["O", 0.7966, 0.1751, 0.9054], ["O", 0.1911, 0.7121, 0.4858], ["Si", 0.4442, 0.434, 0.9056], ["O", 0.9433, 0.9408, 0.6676], ["O", 0.4179, 0.8361, 0.6018], ["O", 0.0907, 0.8306, 0.8847], ["O", 0.3392, 0.4467, 0.4007], ["Si", 0.3715, 0.925, 0.7415], ["O", 0.1939, 0.4879, 0.7971], ["O", 0.3509, 0.9593, 0.9792], ["O", 0.5434, 0.0699, 0.9082], ["O", 0.5061, 0.5741, 0.8882], ["Si", 0.8794, 0.785, 0.6746], ["O", 0.9408, 0.6735, 0.6448], ["B", 0.9126, 0.2206, 0.5207], ["Si", 0.0914, 0.6097, 0.7821], ["O", 0.0759, 0.5495, 0.8783], ["O", 0.8809, 0.1779, 0.6254], ["O", 0.4414, 0.6847, 0.9771], ["O", 0.1443, 0.6342, 0.7382], ["O", 0.5578, 0.3233, 0.8909], ["O", 0.7147, 0.7946, 0.6672], ["O", 0.5453, 0.848, 0.4004], ["Si", 0.6442, 0.9385, 0.6565], ["O", 0.0487, 0.3273, 0.7546], ["O", 0.167, 0.5743, 0.6203], ["O", 0.2886, 0.9665, 0.8991], ["O", 0.2739, 0.7586, 0.4018], ["O", 0.8523, 0.8626, 0.4732], ["O", 0.0727, 0.6243, 0.4225], ["Si", 0.2949, 0.651, 0.7188], ["O", 0.3203, 0.557, 0.6812], ["O", 0.1512, 0.0205, 0.844], ["O", 0.8439, 0.2542, 0.5536], ["O", 0.6777, 0.6357, 0.7563], ["Si", 0.4416, 0.9876, 0.8803], ["O", 0.0932, 0.9851, 0.4855], ["Si", 0.5636, 0.8814, 0.5798], ["O", 0.7517, 0.2507, 0.4008], ["Si", 0.2736, 0.0648, 0.8138], ["O", 0.2586, 0.337, 0.6331], ["O", 0.5141, 0.8563, 0.7576], ["O", 0.3002, 0.8156, 0.7123], ["Si", 0.9422, 0.1768, 0.9289], ["O", 0.2345, 0.2137, 0.4784], ["O", 0.4483, 0.278, 0.5824], ["Si", 0.3016, 0.8106, 0.5058], ["Si", 0.6347, 0.2047, 0.9153], ["O", 0.8437, 0.4724, 0.9788], ["O", 0.0608, 0.817, 0.9768], ["O", 0.4475, 0.4478, 0.9532], ["Si", 0.5785, 0.6517, 0.5267], ["O", 0.1508, 0.5421, 0.9785], ["O", 0.3832, 0.0719, 0.7184], ["O", 0.0742, 0.3165, 0.8384], ["O", 0.0482, 0.2864, 0.9104], ["B", 0.1735, 0.942, 0.8769], ["Si", 0.8763, 0.0973, 0.6669], ["Si", 0.3355, 0.9515, 0.5754], ["O", 0.4808, 0.9919, 0.552], ["B", 0.1406, 0.3141, 0.4879], ["O", 0.9783, 0.0677, 0.4275], ["Si", 0.4622, 0.6948, 0.8592], ["Si", 0.8286, 0.5953, 0.7431], ["O", 0.2764, 0.9527, 0.7792], ["O", 0.2522, 0.2121, 0.7932], ["O", 0.6793, 0.6529, 0.4894], ["O", 0.5638, 0.4994, 0.5455], ["O", 0.29, 0.391, 0.8901], ["O", 0.943, 0.608, 0.4876], ["O", 0.615, 0.5363, 0.4017]]}, "structure_after_r2scan": {"lattice_angstrom": [[8.708, 4.354, 0.0], [-4.354, 8.708, 0.0], [0.0, 0.0, 34.36]], "sites_fractional": [["Si", 0.963, 0.9967, 0.3839], ["Si", 0.3316, 0.1047, 0.3812], ["Si", 0.1968, 0.3974, 0.3787], ["Si", 0.4848, 0.4946, 0.3769], ["Si", 0.4095, 0.8032, 0.376], ["Si", 0.6832, 0.8947, 0.3749], ["Si", 0.6127, 0.204, 0.3771], ["Si", 0.9016, 0.3001, 0.379], ["Si", 0.7649, 0.5962, 0.3826], ["Si", 0.1332, 0.6973, 0.3839], ["C", 0.2525, 0.2448, 0.3499], ["C", 0.3551, 0.9548, 0.3476], ["C", 0.4474, 0.6486, 0.3463], ["C", 0.5495, 0.3495, 0.3468], ["C", 0.6491, 0.0512, 0.3459], ["C", 0.7418, 0.7428, 0.3475], ["C", 0.8471, 0.4554, 0.3508], ["C", 0.9484, 0.1464, 0.3492], ["C", 0.0484, 0.8479, 0.3551], ["C", 0.1512, 0.5509, 0.3485], ["Si", 0.1007, 0.1962, 0.3178], ["Si", 0.1989, 0.9021, 0.3186], ["Si", 0.298, 0.5997, 0.3158], ["Si", 0.3996, 0.2982, 0.3163], ["Si", 0.5004, 0.0021, 0.3151], ["Si", 0.597, 0.6969, 0.3153], ["Si", 0.7001, 0.4019, 0.3167], ["Si", 0.8006, 0.0994, 0.316], ["Si", 0.899, 0.7963, 0.3186], ["Si", 0.9982, 0.5032, 0.3179], ["C", 0.15, 0.05, 0.2851], ["C", 0.45, 0.15, 0.2851], ["C", 0.35, 0.45, 0.2851], ["C", 0.65, 0.55, 0.2851], ["C", 0.55, 0.85, 0.2851], ["C", 0.85, 0.95, 0.2851], ["C", 0.75, 0.25, 0.2851], ["C", 0.05, 0.35, 0.2851], ["C", 0.95, 0.65, 0.2851], ["C", 0.25, 0.75, 0.2851], ["Si", 0.0, 0.0, 0.2534], ["Si", 0.3, 0.1, 0.2534], ["Si", 0.2, 0.4, 0.2534], ["Si", 0.5, 0.5, 0.2534], ["Si", 0.4, 0.8, 0.2534], ["Si", 0.7, 0.9, 0.2534], ["Si", 0.6, 0.2, 0.2534], ["Si", 0.9, 0.3, 0.2534], ["Si", 0.8, 0.6, 0.2534], ["Si", 0.1, 0.7, 0.2534], ["C", 0.25, 0.25, 0.2218], ["C", 0.35, 0.95, 0.2218], ["C", 0.45, 0.65, 0.2218], ["C", 0.55, 0.35, 0.2218], ["C", 0.65, 0.05, 0.2218], ["C", 0.75, 0.75, 0.2218], ["C", 0.85, 0.45, 0.2218], ["C", 0.95, 0.15, 0.2218], ["C", 0.05, 0.85, 0.2218], ["C", 0.15, 0.55, 0.2218], ["Si", 0.1, 0.2, 0.1901], ["Si", 0.2, 0.9, 0.1901], ["Si", 0.3, 0.6, 0.1901], ["Si", 0.4, 0.3, 0.1901], ["Si", 0.5, 1.0, 0.1901], ["Si", 0.6, 0.7, 0.1901], ["Si", 0.7, 0.4, 0.1901], ["Si", 0.8, 0.1, 0.1901], ["Si", 0.9, 0.8, 0.1901], ["Si", 1.0, 0.5, 0.1901], ["C", 0.15, 0.05, 0.1584], ["C", 0.45, 0.15, 0.1584], ["C", 0.35, 0.45, 0.1584], ["C", 0.65, 0.55, 0.1584], ["C", 0.55, 0.85, 0.1584], ["C", 0.85, 0.95, 0.1584], ["C", 0.75, 0.25, 0.1584], ["C", 0.05, 0.35, 0.1584], ["C", 0.95, 0.65, 0.1584], ["C", 0.25, 0.75, 0.1584], ["Si", 0.0, 0.0, 0.1267], ["Si", 0.3, 0.1, 0.1267], ["Si", 0.2, 0.4, 0.1267], ["Si", 0.5, 0.5, 0.1267], ["Si", 0.4, 0.8, 0.1267], ["Si", 0.7, 0.9, 0.1267], ["Si", 0.6, 0.2, 0.1267], ["Si", 0.9, 0.3, 0.1267], ["Si", 0.8, 0.6, 0.1267], ["Si", 0.1, 0.7, 0.1267], ["C", 0.25, 0.25, 0.095], ["C", 0.35, 0.95, 0.095], ["C", 0.45, 0.65, 0.095], ["C", 0.55, 0.35, 0.095], ["C", 0.65, 0.05, 0.095], ["C", 0.75, 0.75, 0.095], ["C", 0.85, 0.45, 0.095], ["C", 0.95, 0.15, 0.095], ["C", 0.05, 0.85, 0.095], ["C", 0.15, 0.55, 0.095], ["Si", 0.097, 0.1983, 0.0623], ["Si", 0.1976, 0.9008, 0.0631], ["Si", 0.3009, 0.6006, 0.0639], ["Si", 0.4032, 0.3028, 0.0623], ["Si", 0.5013, 0.0021, 0.0638], ["Si", 0.5969, 0.6992, 0.0636], ["Si", 0.6942, 0.4015, 0.0631], ["Si", 0.8051, 0.0991, 0.0626], ["Si", 0.9035, 0.8011, 0.0633], ["Si", 0.0, 0.5011, 0.0649], ["C", 0.1469, 0.0484, 0.029], ["C", 0.4565, 0.1534, 0.03], ["C", 0.3505, 0.4537, 0.0308], ["C", 0.6397, 0.5505, 0.0295], ["C", 0.5502, 0.851, 0.0337], ["C", 0.8609, 0.9487, 0.0293], ["C", 0.7494, 0.2522, 0.0329], ["C", 0.0484, 0.3541, 0.033], ["C", 0.9497, 0.6481, 0.0334], ["C", 0.25, 0.7499, 0.033], ["Si", 0.0163, 0.9719, 0.9918], ["Si", 0.3011, 0.1042, 0.0013], ["Si", 0.1993, 0.3973, 0.0018], ["Si", 0.4793, 0.5278, 0.9953], ["Si", 0.3962, 0.815, 0.003], ["Si", 0.705, 0.8876, 0.0036], ["Si", 0.619, 0.1745, 0.9997], ["Si", 0.8891, 0.3328, 0.0041], ["Si", 0.7958, 0.6087, 0.0029], ["Si", 0.1043, 0.6842, 0.0028], ["O", 0.8697, 0.4316, 0.719], ["O", 0.8364, 0.653, 0.4218], ["Si", 0.5746, 0.6793, 0.7722], ["O", 0.4856, 0.1502, 0.6558], ["O", 0.4767, 0.1582, 0.4016], ["O", 0.5004, 0.5103, 0.6184], ["Si", 0.3539, 0.4889, 0.64], ["O", 0.1205, 0.7189, 0.8143], ["O", 0.8863, 0.1063, 0.4983], ["O", 0.7031, 0.958, 0.6078], ["Si", 0.4033, 0.2044, 0.618], ["O", 0.7364, 0.3691, 0.6072], ["O", 0.5393, 0.9223, 0.6717], ["O", 0.3333, 0.6877, 0.8542], ["Si", 0.8852, 0.2988, 0.5986], ["Si", 0.1735, 0.3243, 0.7948], ["B", 0.4857, 0.0471, 0.6823], ["Si", 0.5897, 0.4133, 0.5888], ["O", 0.3691, 0.9293, 0.4784], ["O", 0.2493, 0.0524, 0.419], ["O", 0.9862, 0.1838, 0.6991], ["O", 0.6594, 0.0242, 0.9806], ["O", 0.6336, 0.2572, 0.9593], ["O", 0.2479, 0.2504, 0.9799], ["O", 0.4454, 0.5986, 0.7537], ["O", 0.9246, 0.71, 0.7164], ["Si", 0.1685, 0.688, 0.8587], ["O", 0.0185, 0.0301, 0.9451], ["Si", 0.9625, 0.9945, 0.4708], ["O", 0.1892, 0.4334, 0.4745], ["O", 0.7649, 0.0532, 0.6767], ["O", 0.05, 0.3459, 0.4005], ["O", 0.75, 0.7486, 0.9791], ["O", 0.2692, 0.869, 0.5466], ["Si", 0.0708, 0.5152, 0.6381], ["O", 0.8154, 0.9357, 0.3994], ["O", 0.9218, 0.2253, 0.9718], ["O", 0.0606, 0.2747, 0.5105], ["O", 0.9955, 0.4204, 0.6061], ["O", 0.3157, 0.079, 0.5983], ["O", 0.4607, 0.7026, 0.5154], ["Si", 0.1194, 0.5834, 0.4695], ["O", 0.4543, 0.0552, 0.8376], ["Si", 0.0095, 0.3406, 0.7129], ["Si", 0.2559, 0.0445, 0.4661], ["Si", 0.1506, 0.382, 0.8789], ["O", 0.5506, 0.8327, 0.8738], ["O", 0.5737, 0.6544, 0.8184], ["O", 0.6811, 0.756, 0.5567], ["O", 0.0879, 0.427, 0.6786], ["Si", 0.8461, 0.687, 0.4679], ["O", 0.9636, 0.5611, 0.7781], ["O", 0.8187, 0.1803, 0.9044], ["O", 0.2161, 0.6978, 0.4885], ["Si", 0.465, 0.4296, 0.9071], ["O", 0.9915, 0.9274, 0.6672], ["O", 0.4603, 0.8334, 0.6006], ["O", 0.1288, 0.8225, 0.884], ["O", 0.343, 0.4475, 0.4003], ["Si", 0.419, 0.9132, 0.7428], ["O", 0.226, 0.4815, 0.7971], ["O", 0.3505, 0.9579, 0.98], ["O", 0.5758, 0.0636, 0.9073], ["O", 0.5263, 0.5723, 0.8913], ["Si", 0.9248, 0.7718, 0.6728], ["O", 0.9929, 0.6596, 0.6446], ["B", 0.9439, 0.2075, 0.5209], ["Si", 0.1238, 0.6022, 0.7813], ["O", 0.1089, 0.5454, 0.8771], ["O", 0.9274, 0.1677, 0.6256], ["O", 0.4413, 0.6816, 0.9777], ["O", 0.1812, 0.6293, 0.738], ["O", 0.578, 0.321, 0.8908], ["O", 0.7635, 0.7822, 0.6615], ["O", 0.5476, 0.8489, 0.4002], ["Si", 0.6908, 0.9276, 0.6541], ["O", 0.0868, 0.3175, 0.7544], ["O", 0.2202, 0.5626, 0.6216], ["O", 0.3251, 0.9585, 0.8981], ["O", 0.277, 0.7618, 0.4013], ["O", 0.8835, 0.8489, 0.4733], ["O", 0.0918, 0.6195, 0.424], ["Si", 0.3355, 0.6417, 0.7208], ["O", 0.3659, 0.5452, 0.684], ["O", 0.1887, 0.0123, 0.843], ["O", 0.8804, 0.2436, 0.5545], ["O", 0.7117, 0.6149, 0.7544], ["Si", 0.4775, 0.9794, 0.8793], ["O", 0.1188, 0.9795, 0.4858], ["Si", 0.6035, 0.8806, 0.5777], ["O", 0.7551, 0.2506, 0.4008], ["Si", 0.3115, 0.0578, 0.8132], ["O", 0.3114, 0.3269, 0.6357], ["O", 0.5576, 0.8414, 0.7604], ["O", 0.3482, 0.8051, 0.7131], ["Si", 0.9617, 0.1785, 0.9291], ["O", 0.2706, 0.2035, 0.4808], ["O", 0.5022, 0.2711, 0.585], ["Si", 0.329, 0.7989, 0.5065], ["Si", 0.6572, 0.2036, 0.915], ["O", 0.844, 0.4715, 0.9795], ["O", 0.0604, 0.8164, 0.9775], ["O", 0.4609, 0.4426, 0.9545], ["Si", 0.6109, 0.6458, 0.5269], ["O", 0.1513, 0.5417, 0.9791], ["O", 0.4394, 0.0583, 0.7195], ["O", 0.1047, 0.3088, 0.838], ["O", 0.0698, 0.2857, 0.9103], ["B", 0.2108, 0.9339, 0.8759], ["Si", 0.9242, 0.0839, 0.6664], ["Si", 0.375, 0.9475, 0.5746], ["O", 0.5178, 0.9892, 0.5503], ["B", 0.1723, 0.3023, 0.4882], ["O", 0.9942, 0.0566, 0.4275], ["Si", 0.4969, 0.6859, 0.8589], ["Si", 0.8641, 0.5804, 0.741], ["O", 0.3175, 0.9457, 0.7787], ["O", 0.2895, 0.2069, 0.7938], ["O", 0.7043, 0.6433, 0.4884], ["O", 0.6054, 0.4964, 0.548], ["O", 0.3144, 0.383, 0.8903], ["O", 0.966, 0.594, 0.4878], ["O", 0.6195, 0.5393, 0.4017]]}, "definitions": "The barrier for holes is the channel's valence edge less the insulator's, and that for electrons is the insulator's conduction edge less the channel's. By our own rule, the glass's valence edge passes over one filled level for every 20 anions, which in oxides usually puts it 0.2 to 0.7 eV under the highest, and with nitrogen can put it further. Its conduction edge passes over up to as many empty levels that are spread over fewer than ten atoms.", "run_times": ["r²SCAN and HSE06 on the channel's crystal in our DFT code (8 atoms): 9 s on 16 vCPUs (AMD EPYC).", "melt, quench and vibrations of the glass with PET-MAD, 6 runs (118 atoms): 2,269 to 2,342 s each on 4 vCPUs (AMD EPYC).", "r²SCAN relaxation of the glass in our DFT code, 6 runs (118 atoms): 123 to 298 s each on 16 vCPUs (AMD EPYC).", "levels of the glass in our DFT code, once with HSE06 and twice with dielectric-dependent PBE0, 6 runs (118 atoms): 240 to 403 s each on 16 vCPUs (AMD EPYC, Intel Xeon).", "melt and quench of the insulator on the channel with PET-MAD, 10 runs (253 atoms): 647 to 1,498 s each on 16 vCPUs (AMD EPYC, Intel Xeon).", "r²SCAN relaxation of the stack in our DFT code, 10 runs (253 atoms): 77 to 260 s each on 16 vCPUs (AMD EPYC, Intel Xeon)."]}